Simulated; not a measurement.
{"formula": "Tl2Ce2NpS6", "space_group": "C2/m", "property": "effective masses", "method": {"name": "r²SCAN+rVV10 without spin–orbit coupling or phonons, as the bare bands' conductivity masses, averaged over each edge's carriers at 300 K", "program": "The DFT code and BoltzTraP2 26.3.1"}, "notes": ["A carrier's mass is the harmonic mean over directions.", "The distance to the next band is the least at one k-point, among the states within 0.1 eV of the edge.", "A density-of-states mass is that of one band with both spins which would hold as many carriers.", "The moments are held in their order, which a real crystal may have lost at 300 K. Another order, even of nearly the same energy, can halve or double a heavy mass.", "Values are capped at 50 mₑ. A heavier mass is only rough, and the interpolation's noise can make it far too light.", "In reality an actinide's 5f bands are much changed by spin–orbit coupling and by correlation, which are left out, so the figures for any edge that is made of them are only a rough guide.", "Coordinates of k are in the reciprocal axes of the conventional cell.", "The remaining notes are on the crystal's structure and ground state.", "r²SCAN leaves the 4f electron of trivalent Ce at the Fermi level, which can make an insulator a metal. A partly filled 4f shell has several states in r²SCAN, and a calculation can end in one that is up to 0.1 eV per atom above the lowest.", "A partly filled 5f shell has several states in r²SCAN, and a calculation can end in one that is up to 0.1 eV per atom above the lowest, with another gap and another ranking of the magnetic orders.", "The ground state's moments on neptunium are the spins alone, without the orbital moments that spin–orbit coupling brings. The real moments on neptunium, and their order, may be quite different, or they may vanish.", "r²SCAN puts the filled 5f levels of neptunium too high and the empty ones too low, so the real gap may be much wider than r²SCAN's.", "The ground state's two gaps alone don't show whether spin–orbit coupling has inverted the bands.", "r²SCAN+rVV10 can choose the wrong magnetic order, or give one to a crystal that really has none."], "caution": "Some of these results are doubtful; see the notes after them.", "values": {"electron_mass_mₑ": 13, "electron_masses_by_direction_mₑ": {"along b": 9.5, "at 2° from a": 12, "at 2° from the normal to the ab plane": 26}, "electron_density_of_states_mass_mₑ": 9.0, "effective_density_of_conduction_states_at_300_K_per_cm3": 6.7e+20, "conduction_bottom_at": "zone-boundary point k = (0, 1, 0.5)", "distance_to_the_next_conduction_band_of_its_spin_eV": 0.0, "distance_to_the_conduction_bottom_of_the_other_spin_eV": 0.65, "hole_mass_mₑ": 29, "hole_masses_by_direction_mₑ": {"along b": 18, "along a": 21, "normal to the ab plane": "over 50"}, "hole_density_of_states_mass_mₑ": 10, "effective_density_of_valence_states_at_300_K_per_cm3": 8.4e+20, "valence_top_at": "zone-boundary point k = (0, 0, 0.5)", "distance_to_the_next_valence_band_of_its_spin_eV": 0.0, "distance_to_the_valence_top_of_the_other_spin_eV": 1.34}, "structure": {"cell": {"a": 7.182, "b": 12.383, "c": 7.723, "beta": 108.33}, "sites": [["Tl", "4g", 0, 0.1698, 0], ["Ce", "4h", 0, 0.3342, 0.5], ["Np", "2c", 0, 0, 0.5], ["S", "4i", 0.247, 0, 0.2974], ["S", "8j", 0.2261, 0.1609, 0.6988]], "relaxed_in": "r²SCAN+rVV10", "starting_structure": "a calculated one from the Alexandria database"}, "ground_state": {"method": "r²SCAN+rVV10", "program": "dft", "energy_above_hull_meV_per_atom": 69, "magnetic_order": "ferromagnetic"}, "notes_on_the_results": {"notes": ["Holes, whose edge lies at the zone-boundary point k = (0, 0, 0.5): 18.2 mₑ along b, 21.3 along a and 500 normal to the ab plane, with a harmonic mean of 28.9. Their density-of-states mass, that of one band with both spins which would hold as many carriers as all their valleys do, is 10.4 mₑ. At the edge's own wavevector, the next band of its spin lies 0.10 eV lower. Among the states within 0.1 eV of the edge, that vertical distance falls to zero. The other spin's edge lies about 1.34 eV lower.", "HSE06 puts the valence top at zone-boundary point k = (0.5, 0.5, 0), so the holes' masses may differ from these.", "The gap of these bands, 0.15 eV, is well under HSE06's, 2.00, so their edges may be other states than the real ones, or have other shapes.", "The conduction band may be cerium's 4f, which r²SCAN misplaces."], "on_the_method": {"known_error": "We have no test on magnets or on bands as narrow as its electrons' and holes', whose masses depend strongly on the functional, and whose real carriers often hop as small polarons."}}, "run_times": {"this_property": ["r²SCAN+rVV10 single point with band energies, 4 runs (11 atoms, 192 k-points, spin-polarised): from 1.9 min (bands at 55 k-points) to 6.2 min (bands at 277 k-points) on 16 vCPUs, summing to 18 min.", "BoltzTraP2, band interpolation and Boltzmann transport (11 atoms, 6 bands, 292 irreducible k-points): 3 s on 4 vCPUs (AMD EPYC).", "Together these used 4.8 vCPU-hours."]}}